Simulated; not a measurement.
{"material": "amorphous SiO₂/largely crystalline HfO₂ with an oxide layer of 50% Lu and 50% Yb", "family": "dipole layers between amorphous silica and largely crystalline hafnia", "design": {"dopant": "Lu", "codopant": "Yb", "share": 50}, "added_cations_1e14_per_cm2": {"Lu": 3.63, "Yb": 3.63}, "method": "Learned potentials made this structure. NEP89 quenched the two films, and PET-MAD relaxed them, and then, with every mass set to 25 u, melted the middle of the stack at 5000 K, held it at 3200 K for 4.5 ps, cooled it to 1400 K in 9 ps and then to 100 K, and relaxed it. r²SCAN in VASP at 420 eV (PAW, Γ point, dipole correction) then relaxed it for up to 12 steps, towards 0.12 eV/Å. Atoms tagged 0 stayed where the potentials put them, and those tagged 2 moved as one body. A threshold shift is the vacuum step of a blank, which is the same stack with a layer of HfO₂, less this stack's. The learned potential is poor for open 4f shells, so it melted Lu in place of Yb, and only the DFT relaxation tells the two apart. There Yb is trivalent, with its 4f electrons held in the core, so their levels are left out of the gap. Our DFT code has no PAW file of Eu, Gd or Yb with 4f in the core, so VASP calculated these cells. The undoped ones are our DFT code's.", "check_against_measurements": "This method missed its check: for six elements, differences between mean shifts were 0.32 V off, where 0.25 was allowed and predicting no change gives 0.44. That supports a large change's direction, and not its size. The other quantities are unchecked. No measured shift was compared for Lu. No measured shift was compared for Yb.", "limits": "There is no silicon channel, gate metal or fixed charge, and the layer was put at the interface by hand. The potentials have no explicit long-range electrostatics. PET-MAD's energies favour large dipoles more than r²SCAN's do, so it probably exaggerates differences between layers. The slab's free faces can set its gap. The melt's height is fixed by an assumed volume for each oxide, which the added thickness mostly repeats.", "note": "This is one small glass. Its step scatters from glass to glass by 0.6 to 1.2 V, depending on the layer, so only the mean of many is a prediction. A state's shares are of its weight inside VASP's PAW spheres, and another division would give other shares.", "zero_of_the_shifts": "The blank only adds HfO₂ to HfO₂, which should shift nothing, yet its vacuum step lies 0.26 ± 0.05 V from that of the stack with no layer, for an unknown cause. So the zero of these shifts is unsure by about that much, and those from the blank were mostly more negative than the measured ones.", "threshold_shift_of_all_cells_V": {"mean": -0.288, "standard_error": 0.083, "cells": 128, "mean_from_the_stack_with_no_layer": -0.023}, "r2SCAN": {"vacuum_step_hafnia_less_silica_eV": -0.619, "slab_gap_eV": 4.241, "highest_filled_state_shares": {"O": 0.88, "Si": 0.0, "Hf": 0.02, "Yb": 0.06, "Lu": 0.04}, "lowest_empty_state_shares": {"O": 0.14, "Si": 0.0, "Hf": 0.86, "Yb": 0.0, "Lu": 0.0}, "threshold_shift_V": 0.072, "largest_force_left_eV_per_angstrom": 0.418, "dopants": {"Lu": {"effective_coordination_number": 5.32, "oxygen_bond_angstrom": 2.188, "share_of_its_oxygens_on_Si": 0.17, "share_of_its_oxygens_on_Hf": 0.72}, "Yb": {"effective_coordination_number": 4.82, "oxygen_bond_angstrom": 2.161, "share_of_its_oxygens_on_Si": 0.43, "share_of_its_oxygens_on_Hf": 0.36}}, "Si_O_Si_bridges": 45, "oxygens_on_one_Si": 6, "O_O_bonds": 0}, "structure_from_the_learned_potentials": {"cell_angstrom": [10.5, 10.5, 29.0], "elements": "O O Si Si O O O O O Si O O O Si Si Si O O Si O Si O O Si O Si O Si O O O O O O O Si Si O Si O Si Si Si O O O Si Si O Si O O O O Si O O Si O O O O O O Si O O O O O Si O Hf O O O O Hf Hf Hf O O O O O Hf O Hf O Hf O O O O Hf Hf O O Hf O O O Hf Hf Hf O O O O Hf O O Hf O O Hf Hf O O O O O O O O Hf O Hf O O O O Hf O O O Hf Hf O Hf O O Hf O O O Yb O Yb O Lu Lu O O Lu Yb O O Yb O O Lu O O", "tags": "01011100010100111110101100111011011000000010000101000001101110110101001122121222111121212111222212121112122211222112112212211112111212212221121211111111111111111111", "positions_angstrom": [[4.548, 9.423, 6.238], [9.896, 3.517, 9.284], [1.286, 8.733, 8.847], [0.659, 2.568, 9.683], [3.491, 1.842, 13.27], [3.238, 1.27, 10.607], [8.358, 1.677, 8.408], [8.595, 7.397, 7.701], [8.01, 4.345, 7.513], [4.565, 6.948, 10.141], [7.079, 8.586, 5.748], [0.37, 1.554, 10.919], [4.397, 6.359, 8.625], [4.321, 5.8, 7.128], [5.764, 9.921, 10.793], [3.37, 0.75, 12.141], [8.896, 8.701, 9.896], [9.06, 4.831, 12.304], [9.453, 6.18, 11.601], [0.946, 1.65, 8.39], [9.384, 7.376, 9.084], [2.76, 8.645, 8.159], [6.118, 0.729, 9.794], [5.334, 4.436, 11.755], [8.089, 6.135, 5.522], [7.242, 4.876, 6.169], [3.302, 9.168, 16.582], [3.475, 2.636, 9.795], [6.425, 2.066, 18.03], [6.336, 0.711, 5.266], [5.228, 8.475, 10.151], [3.051, 6.896, 10.782], [6.229, 2.314, 7.305], [4.678, 10.256, 11.993], [2.058, 4.986, 12.612], [0.662, 1.818, 6.779], [0.393, 9.435, 6.172], [3.767, 2.085, 8.24], [6.037, 2.273, 5.708], [2.039, 2.406, 6.203], [8.977, 3.139, 7.977], [6.831, 1.205, 8.306], [0.717, 0.028, 11.369], [0.237, 0.528, 5.873], [6.647, 10.227, 7.685], [4.456, 2.57, 5.567], [3.451, 2.866, 6.822], [8.613, 8.986, 11.459], [1.895, 8.942, 5.73], [2.154, 6.468, 12.07], [9.952, 2.892, 6.694], [6.951, 3.549, 5.196], [3.434, 4.455, 7.105], [9.718, 8.455, 5.579], [8.378, 7.651, 6.114], [5.479, 5.932, 11.045], [2.031, 3.424, 9.873], [3.227, 8.516, 6.585], [9.855, 9.881, 11.994], [0.485, 6.777, 11.835], [2.518, 7.549, 13.266], [3.613, 6.975, 6.258], [4.571, 3.546, 10.576], [6.764, 3.739, 12.093], [6.135, 9.835, 6.187], [9.024, 6.125, 10.044], [0.512, 7.299, 9.023], [8.606, 7.502, 12.253], [0.296, 9.447, 7.785], [5.799, 5.492, 6.562], [7.954, 4.005, 13.237], [1.278, 9.58, 10.189], [1.432, 0.222, 22.274], [5.267, 8.976, 21.795], [1.28, 7.188, 20.111], [0.064, 0.225, 23.747], [0.883, 0.245, 20.09], [9.269, 1.971, 23.374], [1.431, 7.222, 22.273], [9.269, 8.97, 23.377], [0.702, 7.258, 16.17], [1.927, 10.485, 12.457], [9.205, 5.601, 18.044], [1.015, 3.64, 15.59], [5.312, 7.224, 23.753], [7.814, 7.25, 18.466], [8.124, 0.221, 23.803], [5.213, 5.497, 19.649], [2.544, 1.972, 21.991], [0.07, 5.48, 19.656], [6.368, 3.694, 20.106], [3.952, 4.06, 19.038], [0.064, 7.224, 23.748], [8.124, 3.722, 23.801], [4.016, 8.97, 23.378], [6.68, 7.222, 22.279], [6.461, 7.224, 20.17], [0.017, 5.477, 21.79], [10.326, 5.153, 16.325], [7.792, 1.972, 21.991], [1.35, 5.258, 17.895], [6.386, 0.282, 20.064], [7.88, 3.668, 18.46], [1.432, 3.722, 22.274], [5.088, 8.947, 19.657], [8.123, 7.221, 23.804], [5.312, 0.223, 23.752], [7.793, 5.473, 21.99], [3.707, 1.859, 17.831], [7.511, 0.275, 18.166], [7.794, 8.971, 21.991], [5.312, 3.723, 23.753], [4.016, 5.471, 23.379], [9.727, 5.918, 14.598], [1.252, 3.783, 20.198], [4.017, 1.97, 23.38], [9.891, 9.235, 16.499], [4.087, 7.192, 19.115], [0.017, 8.976, 21.791], [5.266, 5.476, 21.796], [3.869, 10.492, 19.452], [0.064, 3.723, 23.746], [2.871, 3.722, 23.801], [3.76, 3.845, 15.871], [3.579, 6.523, 15.893], [0.082, 2.143, 19.688], [6.606, 5.471, 18.144], [6.681, 0.221, 22.28], [8.96, 3.524, 16.718], [9.259, 3.862, 19.874], [9.249, 7.183, 19.91], [2.872, 0.221, 23.802], [2.64, 3.55, 17.505], [0.017, 1.976, 21.789], [2.545, 8.972, 21.987], [8.45, 0.301, 16.385], [9.268, 5.471, 23.376], [6.68, 3.722, 22.279], [5.265, 1.977, 21.795], [4.968, 1.922, 19.425], [1.01, 8.946, 18.032], [2.871, 7.221, 23.801], [0.033, 8.813, 19.755], [2.544, 5.472, 21.989], [6.399, 8.959, 18.147], [4.59, 4.607, 13.206], [5.224, 5.313, 15.134], [7.249, 5.013, 14.342], [7.889, 7.204, 14.567], [5.796, 7.379, 14.606], [0.492, 7.497, 14.117], [2.473, 7.326, 17.536], [8.818, 1.642, 18.879], [0.626, 0.25, 16.044], [2.291, 0.214, 17.681], [2.698, 3.596, 14.029], [7.153, 9.623, 11.622], [8.686, 2.737, 13.879], [3.938, 8.239, 14.819], [9.485, 8.787, 14.574], [1.142, 2.194, 17.983], [9.732, 1.932, 15.547], [8.297, 7.651, 16.586], [8.969, 9.308, 18.541]]}, "structure_after_r2SCAN": {"cell_angstrom": [10.5, 10.5, 29.0], "elements": "O O Si Si O O O O O Si O O O Si Si Si O O Si O Si O O Si O Si O Si O O O O O O O Si Si O Si O Si Si Si O O O Si Si O Si O O O O Si O O Si O O O O O O Si O O O O O Si O Hf O O O O Hf Hf Hf O O O O O Hf O Hf O Hf O O O O Hf Hf O O Hf O O O Hf Hf Hf O O O O Hf O O Hf O O Hf Hf O O O O O O O O Hf O Hf O O O O Hf O O O Hf Hf O Hf O O Hf O O O Yb O Yb O Lu Lu O O Lu Yb O O Yb O O Lu O O", "tags": "01011100010100111110101100111011011000000010000101000001101110110101001122121222111121212111222212121112122211222112112212211112111212212221121211111111111111111111", "positions_angstrom": [[4.548, 9.423, 6.238], [9.899, 3.533, 9.275], [1.286, 8.733, 8.847], [0.679, 2.607, 9.662], [3.5, 1.894, 13.268], [3.251, 1.334, 10.616], [8.358, 1.677, 8.408], [8.595, 7.397, 7.701], [8.01, 4.345, 7.513], [4.555, 7.022, 10.108], [7.079, 8.586, 5.748], [0.423, 1.609, 10.92], [4.397, 6.359, 8.625], [4.321, 5.8, 7.128], [5.766, 9.97, 10.769], [3.392, 0.801, 12.141], [8.908, 8.756, 9.832], [9.077, 4.876, 12.263], [9.456, 6.234, 11.583], [0.946, 1.65, 8.39], [9.383, 7.394, 9.076], [2.76, 8.645, 8.159], [6.101, 0.778, 9.776], [5.322, 4.526, 11.738], [8.089, 6.135, 5.522], [7.242, 4.876, 6.169], [3.246, 9.411, 16.443], [3.492, 2.688, 9.782], [6.346, 2.377, 17.786], [6.336, 0.711, 5.266], [5.239, 8.539, 10.102], [3.029, 7.04, 10.706], [6.229, 2.314, 7.305], [4.694, 10.302, 11.981], [2.102, 4.998, 12.334], [0.662, 1.818, 6.779], [0.393, 9.435, 6.172], [3.767, 2.085, 8.24], [6.037, 2.273, 5.708], [2.039, 2.406, 6.203], [8.977, 3.139, 7.977], [6.831, 1.205, 8.306], [0.767, 0.075, 11.327], [0.237, 0.528, 5.873], [6.647, 10.227, 7.685], [4.456, 2.57, 5.567], [3.451, 2.866, 6.822], [8.63, 9.06, 11.388], [1.895, 8.942, 5.73], [2.144, 6.534, 11.976], [9.952, 2.892, 6.694], [6.951, 3.549, 5.196], [3.434, 4.455, 7.105], [9.718, 8.455, 5.579], [8.378, 7.651, 6.114], [5.449, 6.022, 11.038], [2.047, 3.469, 9.807], [3.227, 8.516, 6.585], [9.903, 9.915, 11.914], [0.479, 6.856, 11.773], [2.48, 7.572, 13.208], [3.613, 6.975, 6.258], [4.581, 3.614, 10.553], [6.757, 3.839, 12.051], [6.135, 9.835, 6.187], [8.999, 6.158, 10.033], [0.512, 7.299, 9.023], [8.614, 7.586, 12.18], [0.296, 9.447, 7.785], [5.799, 5.492, 6.562], [7.923, 4.142, 13.203], [1.324, 9.621, 10.158], [1.376, 0.555, 21.991], [5.211, 9.309, 21.512], [1.233, 7.519, 19.828], [0.007, 0.558, 23.464], [0.839, 0.575, 19.807], [9.213, 2.304, 23.091], [1.375, 7.555, 21.99], [9.213, 9.303, 23.094], [0.721, 7.547, 15.914], [1.96, 10.502, 12.435], [9.183, 5.992, 17.796], [0.992, 3.959, 15.404], [5.256, 7.558, 23.47], [7.784, 7.571, 18.243], [8.068, 0.554, 23.519], [5.17, 5.817, 19.377], [2.488, 2.305, 21.707], [0.009, 5.815, 19.398], [6.342, 4.039, 19.85], [3.917, 4.374, 18.809], [0.008, 7.557, 23.464], [8.067, 4.055, 23.518], [3.96, 9.303, 23.095], [6.624, 7.555, 21.996], [6.428, 7.532, 19.895], [-0.04, 5.81, 21.506], [10.312, 5.493, 16.107], [7.736, 2.305, 21.708], [1.299, 5.575, 17.682], [6.348, 0.605, 19.814], [7.817, 3.956, 18.222], [1.375, 4.055, 21.99], [5.044, 9.251, 19.388], [8.067, 7.554, 23.52], [5.256, 0.556, 23.468], [7.736, 5.806, 21.707], [3.565, 2.158, 17.676], [7.443, 0.59, 17.938], [7.738, 9.304, 21.708], [5.256, 4.056, 23.47], [3.96, 5.804, 23.096], [9.704, 6.241, 14.388], [1.211, 4.089, 19.904], [3.96, 2.303, 23.097], [9.802, 9.558, 16.278], [4.043, 7.502, 18.912], [-0.039, 9.309, 21.507], [5.21, 5.809, 21.512], [3.85, 10.792, 19.215], [0.007, 4.056, 23.462], [2.815, 4.056, 23.518], [3.712, 4.074, 15.754], [3.587, 6.755, 15.87], [0.012, 2.47, 19.423], [6.538, 5.773, 17.835], [6.625, 0.554, 21.996], [8.954, 3.875, 16.555], [9.221, 4.195, 19.595], [9.204, 7.508, 19.691], [2.816, 0.554, 23.518], [2.54, 3.842, 17.342], [-0.04, 2.31, 21.505], [2.489, 9.305, 21.704], [8.44, 0.629, 16.216], [9.212, 5.804, 23.092], [6.624, 4.055, 21.996], [5.209, 2.31, 21.512], [4.914, 2.226, 19.186], [0.921, 9.239, 17.781], [2.814, 7.554, 23.517], [-0.035, 9.142, 19.498], [2.488, 5.805, 21.706], [6.352, 9.283, 17.889], [4.587, 4.699, 13.19], [5.228, 5.499, 15.138], [7.234, 5.23, 14.238], [7.829, 7.448, 14.4], [5.734, 7.529, 14.47], [0.415, 7.857, 13.896], [2.381, 7.599, 17.404], [8.735, 1.967, 18.664], [0.611, 0.506, 15.826], [2.207, 0.477, 17.456], [2.704, 3.743, 13.917], [7.175, 9.698, 11.571], [8.641, 2.891, 13.882], [3.901, 8.417, 14.7], [9.375, 9.094, 14.387], [0.998, 2.484, 17.679], [9.788, 2.245, 15.51], [8.259, 7.987, 16.378], [8.885, 9.626, 18.339]]}, "run_times": ["melt and quench of 2 cells with the learned potential PET-MAD, 64 runs (164 atoms): 2,031 to 5,452 s each on 4 vCPUs (AMD EPYC, Intel Xeon).", "r²SCAN relaxation in VASP, 128 runs (164 atoms): 2,058 to 8,592 s each on 16 vCPUs (AMD EPYC, Intel Xeon).", "HSE06 single point in VASP, 4 runs (164 atoms): 1,301 to 2,022 s each on 16 vCPUs (AMD EPYC, Intel Xeon)."]}